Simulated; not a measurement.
{"formula": "Cs2AgVCl6", "space_group": "C2/m", "property": "magnetocrystalline anisotropy and orbital moments", "method": {"name": "r²SCAN with spin–orbit coupling, in the projected form, by second variation", "program": "dft", "known_error": "Our tests hardly cover such a crystal, and so don't give its error. r²SCAN has no unique form for spins that can tilt. On 60 random magnets with small cells, in the DFT code but with older PAW data and coarser k-meshes, the spin–orbit part in its multicollinear form, which we trust less, differed from the projected form's by a median of 21%, and had the other sign for 6. In the projected form, second variation came within 10% of self-consistent runs for 56 of the 58 of those that had both."}, "notes": ["These values belong to the calculated collinear order, which may well not be the real one, and another order would have others.", "In the calculated order, spins are opposed in all of the V–V pairs at 6.36 Å and in none at 7.12 Å. The real crystal's pattern can be another.", "Spin–orbit coupling is added to the collinear state by second variation. In r²SCAN the spin moments within atomic spheres are V ±1.74 μB. This calculation leaves out the U, so its moments and gap differ from the ground state's. Without spin–orbit coupling, and on a rough k-mesh, the gap is about 0.8 eV.", "The remaining notes are on the crystal's structure and ground state.", "In our tests on five chlorides and bromides, the gap in r²SCAN with a U was up to 1.5 eV too narrow.", "r²SCAN+U+rVV10 can choose the wrong magnetic order, or give one to a crystal that really has none.", "With a U, an order of the d orbitals can distort a crystal far more than it really does."], "caution": "Some of these results are doubtful; see the notes after them.", "structure": {"cell": {"a": 12.326, "b": 7.123, "c": 6.357, "beta": 90.14}, "sites": [["Cs", "4i", 0.3334, 0, 0.2391], ["Ag", "2a", 0, 0, 0], ["V", "2c", 0, 0, 0.5], ["Cl", "4i", 0.161, 0, 0.7175], ["Cl", "8j", 0.0811, 0.2426, 0.2871]], "relaxed_in": "r²SCAN+U+rVV10 (U = 1 eV on V)", "starting_structure": "a calculated one, made by putting other elements into a structure from the Materials Project or the Crystallography Open Database and relaxing it with the learned potential PET-OMat"}, "values": {"anisotropy_constant_MJ_per_m3": 0.0038, "anisotropy_energy_meV_per_magnetic_atom": 0.0065, "hard_axis": "[0.01 0 1]", "direction_is_clear_of_the_known_error": false, "orbital_moments_μB": {"spins along b": {"V": -0.04}, "spins along [1 0 −0.02]": {"V": -0.04}}}, "ground_state": {"method": "r²SCAN+U+rVV10", "program": "dft", "energy_above_hull_meV_per_atom": 0, "magnetic_order": "antiferromagnetic", "kind_of_order_is_decided_in_this_method": false}, "notes_on_the_results": {"notes": ["These values may be far off, even in sign, since it is an insulator whose V has 2 of one spin's d orbitals, and none of the other's, over 80% full.", "The easiest direction comes out as b. Spins along [1 0 −0.02] cost 0.0065 meV per magnetic atom more, and along [0.01 0 1], the hardest, 0.2499. The barrier between the first two is K = 0.0038 MJ/m³. K is less than semilocal functionals usually miss by in an insulator, so which direction is easier isn't settled.", "In meV per magnetic atom, the energy along [1 0 −0.02] less that along b is made of +0.0066 from spin–orbit coupling in second variation and +0.0000 from the dipolar fields between the atoms (without a sample's shape). Half the change in each element's spin–orbit energy is Cs −0.0001, Ag +0.0031, V +0.0025, Cl +0.0010. That splits what two elements cause together equally between them, and would add up to the first part if second order were exact.", "Orbital moments are means over a site's atoms, projected on orthogonalised (Löwdin) atomic orbitals, in second variation, and positive where parallel to the atom's spin.", "The dipolar part is summed over the spin density of the run without spin–orbit coupling. It leaves out each atom's field on itself, taking an atom to be all the points that lie nearest to it. With touching spheres as the atoms, it would be −0.0001 meV per magnetic atom, in place of +0.0000.", "In its projected form, r²SCAN sees the spin density only along the direction that is being tested, so a tilt of the spins away from that direction has no exchange field.", "The finest k-mesh has 288 points, with a smearing of 0.05 eV. The directions are compared by their free energies at that smearing. The PAW data and the cutoff, of 462 eV, are the defaults of the DFT code.", "The anisotropy is for 0 K, and includes the dipolar energy. We haven't tested the orbital moments against measurements. The anisotropy belongs to the distorted crystal, and can be quite different in space group P-3m1, with which the relaxation began.", "The remaining notes are on the crystal's structure and ground state.", "The crystal's structure is within 0.1 Å of space group P-3m1.", "The crystal's relaxation began in space group P-3m1 with 10 atoms in the primitive cell, and didn't keep that symmetry.", "The magnetic order is undecided, since the lowest states are too close to rank with confidence.", "The gap depends on the order: in r²SCAN+U+rVV10 and on the same k-points, another state, with a net moment of 2.0 μB per formula unit, has a gap that is 0.11 eV narrower."]}, "run_times": {"this_property": ["r²SCAN single point, 2 runs (20 atoms, spin-polarised): 27 s (24 k-points) and 37 s (36 k-points) on 8 vCPUs (Intel Xeon).", "NumPy and SciPy, dipolar sum over the spin density: 17 s on 8 vCPUs (Intel Xeon).", "r²SCAN single point with force-theorem magnetic anisotropy, continued from the converged state, 2 runs (20 atoms, 36 k-points, spin-polarised): 2.3 min and 6.5 min (288-point k-mesh for the non-self-consistent bands) on 8 vCPUs (Intel Xeon).", "Together these used 81 vCPU-minutes."]}}